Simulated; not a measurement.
{"formula": "Tl3Co2Cl8", "space_group": "C2/m", "property": "band gap", "method": {"name": "HSE06, without phonons or spin–orbit coupling", "program": "The DFT code, with its own PAW data", "known_error": "In our tests on 44 magnetic insulators of 3d metals, HSE06 missed the measured gap, mostly an edge of absorption, by 0.7 eV on average, and was usually too wide."}, "notes": ["Spin–orbit coupling, which is left out, may narrow or close this gap.", "In our tests on 202 insulators with thallium, it took 0.15 eV off the gap in the median, and up to 1.0.", "HSE06 can hold up moments and open a false gap in a compound that is really a metal, as many with one d electron or a mixed valence are.", "HSE06 with spin–orbit coupling isn't set up here for magnets.", "The remaining notes are on the crystal's structure and ground state.", "r²SCAN+U+rVV10 can choose the wrong magnetic order, or give one to a crystal that really has none.", "With a U, an order of the d orbitals can distort a crystal far more than it really does."], "caution": "The crystal's structure or ground state is in some doubt; see the notes after the results.", "values": {"band_gap_eV": 0.59, "gap_type": null, "least_direct_gap_eV": null, "band_gap_with_spin_orbit_eV": null, "sizes_of_the_largest_moments_within_atomic_spheres_μB": {"Co": 2.98, "Cl": 0.19}}, "structure": {"cell": {"a": 12.123, "b": 7.029, "c": 9.646, "beta": 119.06}, "sites": [["Tl", "2a", 0, 0, 0], ["Tl", "4i", 0.2219, 0, 0.6122], ["Co", "4i", 0.403, 0, 0.2116], ["Cl", "4i", 0.2741, 0, 0.3143], ["Cl", "4i", 0.2767, 0, 0.9506], ["Cl", "8j", 0.0306, 0.2482, 0.2962]], "relaxed_in": "r²SCAN+U+rVV10 (U = 2.3 eV on Co)", "starting_structure": "a calculated one from the Alexandria database"}, "ground_state": {"method": "r²SCAN+U+rVV10", "program": "dft", "energy_above_hull_meV_per_atom": 105, "band_gap_eV": 0.0, "band_gap_with_spin_orbit_eV": 0.0, "magnetic_order": "antiferromagnetic"}, "notes_on_the_results": {"notes": ["The band edges were sought over the whole zone, but the least direct gap wasn't.", "HSE06's state is the lowest that the DFT code found in a search among other orbitals, spin states and valences, in the ground state's cell and magnetic order.", "It lies 4.8 meV per atom below the state that HSE06 reaches without a search, which has no gap.", "Atoms of Co whose moments are alike in size in r²SCAN+U+rVV10, at about 2.65 μB, have from 2.61 to 2.98 μB in it.", "Its electrons have less symmetry than the structure, which wasn't relaxed in that state.", "A distortion would probably widen the gap.", "The search can miss a lower state, and doesn't try orders of the charges or orbitals that need a larger cell.", "The gap is from a k-mesh of 15 points, and changes by under 1% on one of 56.", "The structure was relaxed as a metal's, since r²SCAN+U+rVV10 leaves it no gap.", "The remaining notes are on the crystal's structure and ground state.", "The crystal's relaxation began in space group R-3m with 13 atoms in the primitive cell, and didn't keep that symmetry.", "The ground state's Fermi level lies about 0.2 eV below a gap of about 2.7 eV, with 2 holes between them for every 26 atoms.", "The crystal comes out as a metal with its U, which suits insulators: a U favours moments, and an order of charges or orbitals that would open a gap can be missed."]}, "run_times": {"this_property": ["HSE06 single point (26 atoms, 15 k-points, spin-polarised): 32 s on 16 vCPUs (Intel Xeon).", "HSE06 search for a lower state of the electrons (26 atoms, 15 k-points, spin-polarised): 19 min on 16 vCPUs (Intel Xeon).", "HSE06 single point with a search for the band edges (26 atoms, 15 k-points, spin-polarised): 67 s on 16 vCPUs (Intel Xeon).", "HSE06 single point with a search for the band edges, on a denser k-mesh (26 atoms, 56 k-points, spin-polarised): 3.4 min on 16 vCPUs (Intel Xeon).", "Together these used 6.3 vCPU-hours."]}}